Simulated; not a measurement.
{"formula": "LaCu3S3", "space_group": "P-31m", "property": "electronic permittivity and Born charges", "method": {"name": "HSE06 perturbation theory, with the ions held, on the structure from r²SCAN", "program": "dft", "known_error": "In our tests of HSE06 on 19 crystals without moments, the electronic permittivity was typically 2% from the measured one, and at worst 35% too low."}, "notes": ["The indices and the reflectance, at normal incidence, hold well below the gap and above the vibrations, and the polarisability is by Clausius and Mossotti's relation. A single permittivity is a mean over directions, and the single index and the reflectance follow from the mean electronic permittivity. The principal indices are listed lowest first, and the birefringence is their spread.", "Tensors have x along a and y in the plane of a and b, and a Born tensor is that of the atom at its site's listed position, with a row for each direction of the field.", "The structure's stability wasn't tested in HSE06.", "The remaining notes are on the crystal's structure and ground state.", "r²SCAN puts Cu's and Ag's filled d levels too high, so such a compound's gap is typically 0.6 to 1.1 eV too narrow, and can close."], "caution": "Some of these results are doubtful; see the notes after them.", "values": {"electronic_permittivity": 7.54, "refractive_index": 2.75, "principal_refractive_indices": [2.684, 2.684, 2.863], "birefringence": 0.179, "reflectance_below_the_gap": 0.217, "electronic_polarisability_Å3_per_formula_unit": 21.5, "electronic_permittivity_tensor": [[7.21, 0, 0], [0, 7.21, 0], [0, 0, 8.2]], "born_charges_e": [{"site": "La", "mean": 4.52, "tensor": [[3.91, 0, 0], [0, 3.91, 0], [0, 0, 5.75]]}, {"site": "Cu", "mean": 0.74, "tensor": [[0.8, 0, 0.15], [0, 0.81, 0], [0.22, 0, 0.6]]}, {"site": "S", "mean": -2.25, "tensor": [[-1.64, 0, -0.54], [0, -2.58, 0], [-0.66, 0, -2.52]]}]}, "structure": {"cell": {"a": 6.75, "c": 6.672}, "sites": [["La", "2c", "1/3", "2/3", 0], ["Cu", "6k", 0.34, 0, 0.3729], ["S", "6k", 0.3296, 0, 0.7318]], "relaxed_in": "r²SCAN", "starting_structure": "a guess, made by putting other elements into another crystal's structure, and relaxing or resizing it with learned potentials"}, "ground_state": {"method": "r²SCAN", "program": "dft", "energy_above_hull_meV_per_atom": 38, "magnetic_order": "none"}, "notes_on_the_results": {"notes": ["Where the gap without exact exchange is narrow or closed, as it is here, HSE06's electronic permittivity can be far off."]}, "run_times": {"this_property": ["HSE06 single point (14 atoms, 3×3×3 k-mesh): 16 s on 16 vCPUs (Intel Xeon).", "HSE06 DFPT permittivity and Born charges with their ground state (14 atoms, 3×3×3 k-mesh, further k-points of its own for the field's response): 3.1 min on 16 vCPUs (Intel Xeon).", "Together these used 53 vCPU-minutes."]}}